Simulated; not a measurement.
{"formula": "Ba6N3H2Cl", "space_group": "P-3m1", "property": "relaxed structure and formation energy", "method": {"name": "r²SCAN+rVV10", "program": "dft"}, "notes": ["A learned potential took the relaxation's first steps, and DFT finished it. No distortion of lower symmetry was looked for, except any that an order of spins or orbitals brings, so the crystal may be unstable against one.", "The hull is built from a list of measured and predicted phases of these elements, in the same method. Most of those were relaxed by a learned potential and then loosely by DFT, which in a few left the potential's cell as it was.", "A label such as Ba1 counts that element's sites, in the structure's order.", "The formation energy is relative to bcc Ba, N₂ molecules, H₂ molecules and Cl₂ molecules.", "Our list of phases has no other structure of this formula, so none was compared.", "The gap in r²SCAN+rVV10 is typically 20 to 30% too narrow, by our tests."], "values": {"formation_energy_eV_per_atom": -1.031, "energy_above_hull_meV_per_atom": 14, "cohesive_energy_eV_per_atom": 3.84, "band_gap_eV": 1.24, "gap_is_direct": true, "least_direct_gap_eV": 1.24, "density_g_per_cm3": 5.05, "volume_Å3_per_atom": 24.76, "magnetic_order": "none", "dimensions_of_bonding": 3, "is_polar": false, "nearest_neighbours_Å": {"Ba–N": 2.75, "Ba–H": 3.0, "Ba–Cl": 3.3}, "neighbours": {"Ba1 and Ba2": "3 N at 2.76 Å and 3 H at 3.00 Å [BaN₃H₃ octahedron, uneven bonds, angles 84 to 93°]", "Ba3": "3 N at 2.75 Å and 3 Cl at 3.30 Å [BaN₃Cl₃ octahedron, angles 75 to 95°]", "N1 and N2": "6 Ba at 2.75 to 2.76 Å", "H": "6 Ba at 3.00 Å", "Cl": "6 Ba at 3.30 Å"}, "shortest_distances_of_other_pairs_Å": {"Ba–Ba": 3.78}, "lowest_mixture_of_other_formulas": [{"formula": "Ba2NH", "space_group": "P-3m1", "share_of_atoms": 0.667, "formation_energy_eV_per_atom": -0.735, "structure_is_from": "OQMD"}, {"formula": "Ba2NCl", "space_group": "R-3m", "share_of_atoms": 0.333, "formation_energy_eV_per_atom": -1.664, "structure_is_from": "the Materials Project"}], "energy_above_that_mixture_meV_per_atom": 14}, "structure": {"cell": {"a": 4.016, "c": 21.277}, "sites": [["Ba", "2c", 0, 0, 0.2496], ["Ba", "2d", "1/3", "2/3", 0.0701], ["Ba", "2d", "1/3", "2/3", 0.6103], ["N", "1a", 0, 0, 0], ["N", "2d", "1/3", "2/3", 0.3202], ["H", "2d", "1/3", "2/3", 0.8401], ["Cl", "1b", 0, 0, 0.5]], "relaxed_in": "r²SCAN+rVV10", "before_relaxation": {"source": "a calculated one, made by putting other elements into a structure from the Materials Project or the Crystallography Open Database and relaxing it with the learned potential PET-OMat", "space_group": "P-3m1", "cell": {"a": 4.09, "c": 21.572}, "sites": [["Ba", "2c", 0, 0, 0.2503], ["Ba", "2d", "1/3", "2/3", 0.07], ["Ba", "2d", "1/3", "2/3", 0.6101], ["N", "1a", 0, 0, 0], ["N", "2d", "1/3", "2/3", 0.3205], ["H", "2d", "1/3", "2/3", 0.8401], ["Cl", "1b", 0, 0, 0.5]]}}, "notes_on_the_results": {"notes": ["Through their 3 N and 3 H, Ba1 and Ba2 each share edges with 12 Ba, and corners with 6 Ba (Ba–N/H–Ba 180°). Through its 3 N and 3 Cl, Ba3 shares edges with 12 Ba, and corners with 6 Ba (Ba–N/Cl–Ba 180°).", "The Ba₂NH in the mixture lies 19 meV per atom below a measured form, which is in space group R-3m (COD 4030485).", "No moments survive from a start with parallel spins.", "The band gap is direct, at M."], "on_the_method": {"known_error": "On compounds with a large volume per atom in our tests, it missed measured formation enthalpies by 0.06 eV per atom and volumes by 1.7% on average. Its competing phases and elements may have used any of our builds. Put on one zero, their energies agreed within 0.13 meV per atom in nine of ten, but about one magnetic run in fifty ended in another state."}}, "run_times": {"relaxation_and_ground_state": ["The learned potential PET-MAD, first guess at the structure, which DFT may not use (12 atoms): 13 s on 4 vCPUs (AMD EPYC).", "r²SCAN+rVV10 single point (12 atoms, 36 k-points, spin-polarised): 11 s on 4 vCPUs (AMD EPYC).", "r²SCAN+rVV10 relaxation (12 atoms, 36 k-points, 6 steps): 14 s on 4 vCPUs (AMD EPYC).", "r²SCAN+rVV10 relaxation (12 atoms, 162 k-points, 2 steps): 8 s on 16 vCPUs (AMD EPYC).", "r²SCAN+rVV10 single point with band energies, 2 runs (12 atoms, 36 k-points): 8 s (bands at 7 k-points) and 16 s (bands at 34 k-points) on 4 vCPUs.", "Together these used 6.3 vCPU-minutes."]}}